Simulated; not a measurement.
{"formula": "SrBi2PtO6", "space_group": "R3", "property": "spontaneous polarisation and its reversal", "method": {"name": "r²SCAN, by the Berry phase along a path from a relaxed non-polar structure, at 0 K", "program": "The DFT code, with our own scripts for that structure, the path, the branch and the barrier", "known_error": "In our tests on 22 ferroelectric phases, the polarisation at 0 K was typically 28% from the one measured at finite temperature and usually too high, by half or more in all five with barriers under 5 meV per atom. At worst it was 6.6 times the measured one in SrBi₂Ta₂O₉ and 3.5 times in Sn₂P₂S₆, or 1.9 and 2.3 times other published values, which we took up only after seeing those misses. No measurement tests the barrier or the field."}, "notes": ["The polarisation is the change from the reference, a non-polar structure halfway to the reversed crystal, on the one branch that the Berry phase follows over 10 points of a path from there to the crystal, which are interpolated and not relaxed. It is the charge that this route carries, and one that moves other atoms, or turns whole molecules, can give another size or the opposite sign.", "The reference was relaxed with its symmetry held, and is given with its own axes, origin and order of sites.", "The shifts of the crystal's sites run from the reference to the crystal, and are measured from the mean of the O atoms.", "The ideal field comes from the path's steepest slope of the energy against the polarisation, with the whole crystal turning over at once. Real crystals switch at far lower fields, by moving the walls between domains, if they don't break down first.", "Of four far references that were found, DFT was given only the one that a learned potential, PET-OMat, chose after relaxing each itself. No value here is the potential's.", "References were sought only in the crystal's primitive cell. An antipolar order that needs a larger cell wasn't tried, and could lie far lower, even below the crystal.", "Where a cation has a lone pair, as Pb, Bi and Sn can, r²SCAN can greatly overstate the polar distortion, as it did in PbTiO₃ and Sn₂P₂S₆.", "The values leave out spin–orbit coupling.", "The remaining notes are on the crystal's structure and ground state.", "In our tests on compounds of Rh, Ir, Pd, Pt or Au with oxygen or a halogen, the gap in r²SCAN was typically 30 to 50% narrower than HSE06's, which may itself be too wide.", "With spin–orbit coupling a gap in r²SCAN is usually too narrow, so it needn't be nearer the real one than the gap without."], "caution": "Some of these results are doubtful; see the notes after them.", "values": {"spontaneous_polarisation_μC_per_cm2": 80.9, "switching_barrier_upper_bound_meV_per_atom": 203, "polar_well_depth_upper_bound_meV_per_atom": -70.5, "ideal_switching_field_upper_bound_MV_per_cm": 103, "its_components_along_the_axes_μC_per_cm2": {"c": -80.9}, "quanta_between_branches_μC_per_cm2": {"c": 158}, "shifts_along_the_polarisation_Å": {"Sr": 0.43, "Bi1": 1.43, "Bi2": 0.22, "Pt": 0.12, "O1": 0.28, "O2": -0.28}, "reference_band_gap_eV": 2.16, "reference_energy_above_the_crystal_meV_per_atom": -70.5, "reference_structure": {"space_group": "R-3", "cell": {"a": 6.195, "c": 13.975}, "sites": [["Sr", "3a", 0, 0, 0], ["Bi", "6c", 0, 0, 0.2856], ["Pt", "3b", 0, 0, 0.5], ["O", "18f", 0.031, 0.2594, 0.5959]]}}, "structure": {"cell": {"a": 5.921, "c": 14.922}, "sites": [["Sr", "3a", 0, 0, 0], ["Bi", "3a", 0, 0, 0.2189], ["Bi", "3a", 0, 0, 0.7287], ["Pt", "3a", 0, 0, 0.5209], ["O", "9b", 0.0181, 0.7531, 0.6064], ["O", "9b", 0.0601, 0.3332, 0.1185]], "relaxed_in": "r²SCAN", "starting_structure": "a calculated one from the Alexandria database"}, "ground_state": {"method": "r²SCAN", "program": "dft", "energy_above_hull_meV_per_atom": 116, "magnetic_order": "none"}, "notes_on_the_results": {"notes": ["Barrier to reversal: at most 203 meV per atom, which is the rise out of the reference, since that lies lower. The crystal needs only 132 meV per atom, or less, to fall into it, over a hump at 39% of the way. The points between the two are interpolated and not relaxed, and another route could be easier.", "The path has a gap at every point that was calculated.", "Another reference, in space group R32, lies 207 meV per atom above the crystal. Its unrelaxed path's barrier is 269 meV per atom. By that route the polarisation would be 77.4 μC/cm² along +c, since other atoms end in other places, and so more or less charge is carried across the crystal.", "The search went on to far references, which take a large shear, or a shift of over 1.2 Å for some atom or 0.56 Å as a root mean square. Their paths' values are printed only for comparison, since a real crystal may well not switch by so long a route.", "A far one, in space group R-3m, lies 47.7 meV per atom below the crystal. Its unrelaxed path's barrier is 210 meV per atom from the crystal's side and 258 from that lower structure's, and it carries 80.9 μC/cm².", "The reference lies below the crystal, so the crystal is at best metastable."]}, "run_times": {"this_property": ["r²SCAN relaxation, 6 runs (10 atoms, 4×4×4 k-mesh): from 9 s (2 steps) to 34 s (11 steps) on 4 vCPUs (Intel Xeon), summing to 1.8 min.", "r²SCAN relaxation (10 atoms, 6×6×6 k-mesh, 2 steps): 6 s on 16 vCPUs (Intel Xeon).", "r²SCAN single point, 2 runs (10 atoms): 11 s (245 k-points) and 12 s (7×7×7 k-mesh) on 4 vCPUs (Intel Xeon).", "r²SCAN single point with band energies, 9 runs (10 atoms, 4×4×4 k-mesh): from 10 s (bands at 15 k-points) to 24 s (bands at 61 k-points) on 4 vCPUs (Intel Xeon), summing to 2.5 min.", "r²SCAN single point with Berry-phase polarisation, 25 runs (10 atoms): from 11 s (6×6×6 k-mesh) to 59 s (8×8×8 k-mesh) on 4 vCPUs (Intel Xeon), summing to 9.9 min.", "r²SCAN single point with Berry-phase polarisation, 3 runs (10 atoms, 8×8×8 k-mesh): 13 to 21 s each on 16 vCPUs (Intel Xeon), summing to 49 s.", "The learned potential PET-OMat, screening of polarisation-switching paths (10 atoms, 4 paths): 31 s on 4 vCPUs (AMD EPYC).", "Together these used 75 vCPU-minutes."]}}